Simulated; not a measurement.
{"formula": "CrZrVO6", "space_group": "P4_2nm", "property": "Bader charges", "method": {"name": "r²SCAN+U (U = 1 eV on Cr and 1 eV on V), with Bader's analysis of the density", "program": "our DFT code", "known_error": "In our tests on over 100 crystals, our DFT code's and VASP's mean charges of an element differed by 0.01 e in the median, and by about 0.3 e at most, in perchlorates, where our DFT code's match a calculation with all the electrons."}, "notes": ["Sites are numbered by element in the order of the structure's list, and are given only where an element's atoms differ by 0.05 e or more.", "A Bader charge is not an oxidation state: in a salt it's usually smaller, and in an alloy it also counts how the atoms share the space.", "Our own script averages the atoms' charges, and gives any maximum of the density on a bond between two like atoms of a non-metal or metalloid to those atoms.", "The remaining notes are on the crystal's structure and ground state.", "In our tests on oxides, the gap in r²SCAN with a U missed measured ones by 0.5 eV on average, and was about as often too wide as too narrow.", "r²SCAN+U can choose the wrong magnetic order, or give one to a crystal that really has none."], "structure": {"cell": {"a": 4.633, "c": 9.026}, "sites": [["Cr", "2a", 0, 0, 0], ["Zr", "2a", 0, 0, 0.3293], ["V", "2a", 0, 0, 0.6629], ["O", "4c", 0.1824, 0.1824, 0.8293], ["O", "4c", 0.1965, 0.1965, 0.5198], ["O", "4c", 0.2086, 0.2086, 0.1618]], "relaxed_in": "r²SCAN+U (U = 1 eV on Cr and 1 eV on V)", "starting_structure": "a calculated one from the Alexandria database"}, "values": {"mean_charges_e": {"Cr": 1.94, "Zr": 2.69, "V": 2.41, "O": -1.17}, "charges_of_unlike_sites_e": {"O1": -1.2, "O2": -1.14, "O3": -1.19}, "mean_basin_volumes_Å3": {"Cr": 7.7, "Zr": 10.0, "V": 6.2, "O": 12.2}}, "ground_state": {"method": "r²SCAN+U", "program": "our DFT code", "energy_above_hull_meV_per_atom": 104, "magnetic_order": "ferromagnetic"}, "run_times": {"this_property": ["Our DFT code, r²SCAN+U single point with Bader charges (18 atoms, 200 k-points, spin-polarised): 94 s on 4 vCPUs (AMD EPYC)."]}}